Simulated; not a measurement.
{"material": "amorphous Hf₇₃Zr₂₂Ta₅ oxide", "family": "optical oxide films and glasses", "design": {"base": "Hf", "second": "Zr", "second_percent": 22, "third": "Ta", "third_percent": 5, "fourth": null, "fourth_percent": 0}, "nominal_atomic_percent": {"Hf": 24.13, "O": 66.94, "Ta": 1.65, "Zr": 7.27}, "method": "The learned potential PET-MAD-S 1.6 cooled 6 melts of about 100 atoms (starting temperature 4300 to 4500 K) at 94 to 99 K/ps, with its pressure corrected to DFT's, to 45% of their starting temperature, and then to 300 K in a few ps. r²SCAN+rVV10 then relaxed each glass's atoms and volume at 0 K. Springs kept the hot anions from pairing. So fast a quench leaves more disorder than a real glass has, and the composition may really crystallise or unmix. VASP then calculated the cells in r²SCAN+rVV10 at one k-point, without spin. A cell counts as relaxed if no force is over 0.15 eV/Å. A learned potential proposes how the ions follow a strain or a field, and directions in which it slides are pinned. That can leave one cell's modulus a fifth too high. The moduli are Voigt's averages, an upper bound. Neighbours are counted within 1.32 times the cation's usual distance to its three nearest anions, and their means are over the cations. The mean bond length averages each kind of bond's median. The formation energy is from the elements' crystals and molecules, whose runs had their own cutoff and k-meshes, with no correction. The electrons' responses are plain r²SCAN's. The spectrum is of independent electrons on a finer mesh, with the empty bands raised by HSE06's shift. Tauc's line is fitted where α is 30,000 to 200,000 per cm, and no gap is given where it ends well below the cells' lowest transitions. The index is at 633 nm, from ε∞ in a finite field, with that spectrum's dispersion.", "check_against_measurements": {"summary": "Against measurements on dense films and bulk glasses of oxides and oxynitrides, this method's mean error, and its root-mean-square error in a change, were: density 1% low and 5% (45 cases); Young's modulus 18% low and 21% (29 cases); index 1% high and 3% (34 cases); dielectric constant κ 3% low and 37% (76 cases); Tauc gap 13% low and 23% (31 cases, and 1 with no value). Over amorphous materials of all sorts, they were 1% high and 2% for 50 bond lengths, and 1% high and 13% for 53 coordination numbers. No formation energy or thermal conductivity was compared.", "properties": {"density": {"bar": "met", "least_change_taken_as_resolved": "12%"}, "Young's modulus": {"bar": "missed, with an error in a change of 21% (23% among films), against a bar of 11% and 64% for predicting no change", "least_change_taken_as_resolved": "26%"}, "refractive index": {"bar": "missed, with an error in a change of 4.1% among films, against a bar of 3.5% and 19% for predicting no change", "least_change_taken_as_resolved": "7%"}, "dielectric constant κ": {"bar": "missed, with an error in a change of 37% (45% among films), against a bar of 15% and 90% for predicting no change", "least_change_taken_as_resolved": "57%"}, "Tauc gap": {"bar": "missed, with an error in a change of 23%, against a bar of 9% and 39% for predicting no change", "least_change_taken_as_resolved": "26%"}, "mean bond length": {"bar": "missed, with an error in a change of 2.7% among films, against a bar of 2% and 22% for predicting no change", "least_change_taken_as_resolved": "4%"}, "mean coordination number": {"bar": "missed, with an error in a change of 13% (15% among films), against a bar of 10% and 69% for predicting no change", "least_change_taken_as_resolved": "17%"}}}, "density_g_per_cm3": {"mean": 8.531, "standard_error": 0.084, "cells": 6}, "youngs_modulus_gpa": {"mean": 140.495, "standard_error": 4.308, "cells": 6}, "refractive_index": {"mean": 2.119, "standard_error": 0.016, "cells": 4}, "static_dielectric_constant": {"mean": 20.476, "standard_error": 0.77, "cells": 4}, "tauc_gap_ev": {"mean": 5.22, "standard_error": 0.061, "cells": 4}, "mean_coordination": {"mean": 6.429, "standard_error": 0.064, "cells": 6}, "mean_bond_length_angstrom": {"mean": 2.105, "standard_error": 0.003, "cells": 6}, "formation_energy_ev_per_atom": {"mean": -3.675, "standard_error": 0.009, "cells": 6}, "reuss_lower_bound_on_youngs_modulus_gpa": 127.219, "neighbours": {"Hf": {"O": {"number": 6.448, "median_distance_angstrom": 2.105}}, "O": {"Hf": {"number": 2.332, "median_distance_angstrom": 2.105}, "Ta": {"number": 0.145, "median_distance_angstrom": 1.984}, "Zr": {"number": 0.698, "median_distance_angstrom": 2.132}}, "Ta": {"O": {"number": 5.8, "median_distance_angstrom": 1.984}}, "Zr": {"O": {"number": 6.512, "median_distance_angstrom": 2.132}}}, "spectrum": {"note": "Near and below the gap it includes the defect states that so fast a quench leaves.", "photon_energy_ev": [4.2, 4.7, 5.2, 5.7, 6.2, 6.7, 7.2, 7.7, 8.2], "epsilon_2": [0.0, 0.002, 0.039, 0.339, 1.181, 2.556, 3.93, 5.052, 5.626]}, "notes_on_the_results": {"remarks": ["HSE06's highest filled and lowest empty levels at Γ, which may be a defect's, lie 5.13, 5.31, 5.13, 4.69 eV apart in the cells. It puts the six levels on each side of the gap 1.12 eV further apart, on average, than r²SCAN does.", "Tauc's line is fitted to the cells' mean r²SCAN spectrum of independent electrons, raised by that much, where α is 30,000 to 200,000 cm⁻¹. α first reaches 10,000 cm⁻¹ at 5.40 eV and 100,000 cm⁻¹ at 6.10 eV.", "The cells' own indices are 2.124, 2.081, 2.112, 2.159, and those cells' mean density is 8.553 g/cm³."]}, "run_times": ["melt and quench on the learned potential PET-MAD-S 1.6 (with VASP's single points, to correct its pressure), 6 runs (99 to 100 atoms): 7,306 to 8,116 s each on 4 vCPUs (AMD EPYC).", "r²SCAN+rVV10 relaxation in VASP, 6 runs (99 to 100 atoms): 319 to 605 s each on 16 vCPUs (AMD EPYC, Intel Xeon).", "r²SCAN response to a field in VASP, 4 runs (99 to 100 atoms): 978 to 2,168 s each on 16 vCPUs (AMD EPYC, Intel Xeon).", "r²SCAN+rVV10 force constants in VASP, 4 runs (99 to 100 atoms): 461 to 922 s each on 16 vCPUs (AMD EPYC, Intel Xeon).", "r²SCAN+rVV10 elastic constants in VASP, 6 runs (99 to 100 atoms): 828 to 1,712 s each on 16 vCPUs (AMD EPYC, Intel Xeon).", "HSE06 levels in VASP, 4 runs (99 to 100 atoms): 268 to 457 s each on 16 vCPUs (AMD EPYC, Intel Xeon).", "r²SCAN optical spectrum in VASP, 4 runs (99 to 100 atoms): 817 to 1,186 s each on 16 vCPUs (AMD EPYC)."]}